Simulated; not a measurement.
{"formula": "HgCd2Se3", "space_group": "Cc", "property": "large polarons", "method": {"name": "r²SCAN+rVV10, by Fröhlich's model and Feynman's solution of it, from the band masses, the Born charges and the vibrations at Γ, with the response to a field in r²SCAN", "program": "dft", "known_error": "In our tests on six simple semiconductors and halides, the electrons' coupling lay within 20% of the value that follows from measurements in five (listed by Devreese, arXiv:cond-mat/0004497) and was half of it in CuCl (whose measured phonon we took from memory), and holes, edges of d or f bands and compounds of Pb, Bi or Po weren't tested."}, "notes": ["Spin–orbit coupling is left out. Where an edge is made of the levels of Hg or Se, other than s levels, it can change that carrier's mass severalfold, and the other values change with the mass.", "Masses are in electron masses, at the polar phonons' energy from each band edge, and α is the Fröhlich coupling. The model leaves out short-range forces, which can trap a carrier whatever its α.", "The remaining notes are on the crystal's structure and ground state.", "With spin–orbit coupling a gap in r²SCAN+rVV10 is usually too narrow, so it needn't be nearer the real one than the gap without."], "caution": "Some of these results are doubtful; see the notes after them.", "values": {"electron_frohlich_coupling": null, "electron_polaron_binding_meV": null, "electron_polaron_mass_m_e": null, "hole_frohlich_coupling": null, "hole_polaron_binding_meV": null, "hole_polaron_mass_m_e": null, "mean_longitudinal_polar_phonon_meV": null}, "structure": {"cell": {"a": 7.488, "b": 12.97, "c": 7.495, "beta": 109.52}, "sites": [["Hg", "4a", 0, 0.0839, 0], ["Cd", "4a", 0.0005, 0.25, 0.5007], ["Cd", "4a", 0.4986, 0.083, 0.5007], ["Se", "4a", 0.3732, 0.4159, 0.1234], ["Se", "4a", 0.3744, 0.2486, 0.627], ["Se", "4a", 0.3773, 0.0836, 0.127]], "relaxed_in": "r²SCAN+rVV10", "starting_structure": "a calculated one from the Alexandria database"}, "ground_state": {"method": "r²SCAN+rVV10", "program": "dft", "energy_above_hull_meV_per_atom": 12, "magnetic_order": "none"}, "notes_on_the_results": {"notes": ["A polar vibration is so soft that the coupling depends on small errors in the forces. The lowest polar one lies at 21 cm⁻¹, and its kinetic energy is 66% Hg, 20% Se and 13% Cd. Adding (2.5 meV)² to the square of each vibration's energy changes the coupling by more than our limit of 8%.", "ε∞ is 8.32 and ε₀ is 13.9, and 1/ε∞ − 1/ε₀, as a mean over directions, is 0.0481. The longitudinal polar modes that screen most lie between 5 and 25 meV. One mean stands for them only roughly. Of all this, only ε∞ counts as a value.", "Electrons, at Γ: the conductivity mass is 0.046, and α uses ⟨√m⟩² = 0.046. Summed over the polar modes, α is 0.29, and with a mean phonon of 19 meV the length √(ħ/2mω) is 66.9 Å. The polaron is bound by 5.4 meV, and its mass is 0.048. None of these numbers for the electrons counts as a value, since they rest on that soft vibration.", "Holes, at Γ: the conductivity mass is 0.69, and α uses ⟨√m⟩² = 0.55, over 3 bands. Summed over the polar modes, α is 1.01, and with a mean phonon of 19 meV the length √(ħ/2mω) is 19.3 Å. The polaron is bound by 19.0 meV, and its mass is 0.83. By direction and band, the masses run from about 0.045 to 2.1 or more, so one mass stands for them only roughly. None of these numbers for the holes counts as a value, since they rest on that soft vibration.", "With so narrow a calculated gap, ε∞ and a light band's mass can be far off, and the polarons' values with them.", "The remaining notes are on the crystal's structure and ground state.", "In r²SCAN+rVV10, a gap as narrow as this crystal's is often half the real one, or less."]}, "run_times": {"this_property": ["r²SCAN+rVV10 finite-difference Γ-point phonons with their ground state (12 atoms, 5×5×5 k-mesh): 9.3 min on 16 vCPUs (AMD EPYC).", "r²SCAN DFPT permittivity and Born charges with their ground state (12 atoms, 5×5×5 k-mesh, further k-points of its own for the field's response): 3.6 min on 16 vCPUs (AMD EPYC).", "r²SCAN+rVV10 single point with band energies (12 atoms, 84 k-points, bands at 98 k-points): 27 s on 16 vCPUs (AMD EPYC).", "Together these used 3.5 vCPU-hours."]}}